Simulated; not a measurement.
{"formula": "RbBa2P5O15", "space_group": "Pc", "property": "relaxed structure and ground state", "method": {"name": "AM05", "program": "VASP 6.6.1", "in_general": "The crystal is relaxed with density functional theory in VASP, a plane-wave PAW code, using AM05, a GGA functional, with spin. DFT starts from a learned potential's guess (PET-MAD or PET-OMat) where that lies near the starting structure, and from the starting structure too where the guess goes far. A few collinear magnetic orders are tried wherever a moment survives, and the relaxation keeps the starting symmetry unless such an order lowers it. All this is at 0 K, for perfectly ordered crystals, without zero-point energy, spin–orbit coupling, a Hubbard U or long-range dispersion forces. VASP gives the energies, forces and stresses, and our own optimiser moves the atoms and the cell, with the stress corrected for the finite cutoff."}, "values": {"volume_Å3_per_atom": 15.5, "density_g_per_cm3": 3.52, "band_gap_eV": 5.39, "least_direct_gap_eV": 5.42, "magnetic_order": "none"}, "structure": {"cell": {"a": 8.773, "b": 7.403, "c": 14.056, "beta": 128.63}, "sites": [["Rb", "2a", -0.0059, 0.1436, -0.0034], ["Ba", "2a", 0.1782, 0.3388, 0.3751], ["Ba", "2a", 0.5917, 0.3626, 0.2913], ["P", "2a", 0.0925, 0.392, 0.6076], ["P", "2a", 0.3901, 0.1536, 0.9848], ["P", "2a", 0.4198, 0.1596, 0.7872], ["P", "2a", 0.7608, 0.3435, 0.6196], ["P", "2a", 0.8057, 0.0501, 0.1854], ["O", "2a", 0.1963, 0.4558, 0.1975], ["O", "2a", 0.236, 0.2231, 0.6486], ["O", "2a", 0.2871, 0.0154, 0.4735], ["O", "2a", 0.3285, 0.2135, 0.8547], ["O", "2a", 0.3646, 0.3164, 0.0379], ["O", "2a", 0.4391, 0.0397, 0.2841], ["O", "2a", 0.574, 0.3524, 0.4915], ["O", "2a", 0.5875, 0.2825, 0.8311], ["O", "2a", 0.6173, 0.1139, 0.0533], ["O", "2a", 0.7692, 0.163, 0.6863], ["O", "2a", 0.8092, 0.127, 0.2855], ["O", "2a", 0.8199, 0.4942, 0.7072], ["O", "2a", 0.9317, 0.2986, 0.6108], ["O", "2a", 0.9766, 0.089, 0.1897], ["O", "2a", 0.9995, 0.4305, 0.4768]], "relaxed_in": "AM05", "starting_structure": "a measured one from the Crystallography Open Database", "before_relaxation": {"space_group": "Pc", "cell": {"a": 8.681, "b": 7.312, "c": 13.837, "beta": 128.5}, "sites": [["Rb", "2a", 0, 0.1419, 0], ["Ba", "2a", 0.1846, 0.3415, 0.3802], ["Ba", "2a", 0.5922, 0.3731, 0.2901], ["P", "2a", 0.092, 0.395, 0.6084], ["P", "2a", 0.3895, 0.158, 0.984], ["P", "2a", 0.4145, 0.1497, 0.7819], ["P", "2a", 0.761, 0.3446, 0.6209], ["P", "2a", 0.8058, 0.0506, 0.1867], ["O", "2a", 0.1997, 0.4541, 0.1991], ["O", "2a", 0.2359, 0.2261, 0.6442], ["O", "2a", 0.291, 0.0118, 0.4781], ["O", "2a", 0.3274, 0.2117, 0.851], ["O", "2a", 0.3575, 0.3255, 0.0327], ["O", "2a", 0.4195, 0.0506, 0.2748], ["O", "2a", 0.5796, 0.3578, 0.4915], ["O", "2a", 0.5911, 0.2612, 0.8286], ["O", "2a", 0.6195, 0.1222, 0.0555], ["O", "2a", 0.7635, 0.1626, 0.6838], ["O", "2a", 0.8168, 0.1234, 0.2912], ["O", "2a", 0.8184, 0.4955, 0.7093], ["O", "2a", 0.9381, 0.2991, 0.6175], ["O", "2a", 0.9764, 0.0848, 0.1891], ["O", "2a", 0.9928, 0.4389, 0.4768]]}}, "measured": ["Measured at 173 K: a = 8.681 Å, b = 7.312 Å, c = 13.837 Å and β = 128.50° (Zhao et al., Journal of the American Chemical Society, 2014; COD 4121993). The relaxed volume is 3.8% larger. In the measured cell, the relaxed fractional coordinates put every atom within 0.17 Å of its measured place."], "notes_on_the_results": {"notes": ["Relaxed RbBa₂P₅O₁₅: space group Pc, 46 atoms in the primitive cell, 15.50 Å³ per atom, 3.52 g/cm³", "Neighbours: Rb has 10 O at 2.84 to 3.53 Å [2 more O at 3.83 to 3.86 Å]. Ba1 and Ba2 have 8 O at 2.62 to 3.12 Å [more O from 3.54 Å]. P1, P2, P3, P4 and P5 have 4 O at 1.49 to 1.64 Å. O1, O5 and O15 have 1 P at 1.50 to 1.51 Å, 2 Ba at 2.74 to 3.12 Å and 1 Rb at 3.17 to 3.19 Å. O2 and O10 have 2 P at 1.60 to 1.64 Å (128 to 138° apart) and 1 Rb at 3.28 to 3.49 Å. O3, O8 and O14 have 1 P at 1.49 to 1.50 Å, 1 Ba at 2.63 to 2.75 Å and 1 Rb at 2.84 to 3.02 Å. O4, O9 and O13 have 2 P at 1.60 to 1.63 Å (131 to 142° apart). O6 has 1 P at 1.49 Å, 1 Ba at 2.71 Å and 1 Rb at 3.53 Å. O7 and O12 have 1 P at 1.49 to 1.50 Å and 2 Ba at 2.77 to 3.08 Å. O11 has 1 P at 1.50 Å, 2 Ba at 2.62 and 3.07 Å and 1 Rb at 3.07 Å. The shortest Ba–P distance is 3.39 Å and Rb–P 3.58 Å.", "Elemental O couldn't be calculated in AM05, so there is no formation energy.", "Magnetism: no moments survive from a start with parallel spins.", "Band gap (AM05): 5.39 eV, indirect, from the zone-boundary point k = (0.5, 0.5, −1) to Γ. The least direct gap is 5.42 eV, at Γ. Here k is in the reciprocal axes of the conventional cell."]}, "run_times": {"this_calculation": ["The learned potential PET-MAD, first guess at the structure, which DFT may not use (46 atoms): 21 s on 4 vCPUs (AMD EPYC).", "VASP, AM05 single point, 2 runs (46 atoms): 4.1 min (8 k-points, spin-polarised, light settings) and 11 min (36 k-points) on 32 vCPUs.", "The learned potential PET-OMat, finite-difference Hessian to precondition DFT's relaxation (46 atoms): 24 s on 4 vCPUs (AMD EPYC).", "VASP, AM05 relaxation (46 atoms, 8 k-points, 7 steps): 22 min on 32 vCPUs (AMD EPYC).", "VASP, AM05 single point with band energies (46 atoms, 18 k-points, bands at 87 k-points): 30 min on 32 vCPUs (AMD EPYC).", "Together these used 36 vCPU-hours."]}}